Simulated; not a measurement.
{"formula": "HfCuB", "space_group": "Cmcm", "property": "plasma frequency and Fermi velocity", "method": {"name": "r²SCAN", "program": "The DFT code and BoltzTraP2 26.3.1", "known_error": "In our tests on 28 metals, its plasma frequencies missed the measured ones by 13% in the median and were mostly too high, most of all in the magnets Fe and FeSn, at 1.7 and 2.6 times the measured."}, "notes": ["BoltzTraP2 interpolated the bands from 450 irreducible k-points. The sums over the Fermi surface are at 300 K, without spin–orbit coupling. The plasma frequency is Drude's, unscreened. All electrons are taken to have one mean free path λ, which isn't calculated. Correlations that make electrons heavier are left out."], "values": {"plasma_frequency_eV": 4.01, "rms_fermi_velocity_1e5_m_per_s": 5.7, "resistivity_times_mean_free_path_1e-16_ohm_m2": 18.7, "lowest_plasma_frequency_eV": 1.95, "highest_plasma_frequency_eV": 4.77, "resistivity_times_mean_free_path_along_best_axis_1e-16_ohm_m2": 13.3, "resistivity_times_mean_free_path_along_worst_axis_1e-16_ohm_m2": 68.2}, "structure": {"cell": {"a": 3.441, "b": 13.787, "c": 3.13}, "sites": [["Hf", "4c", 0, 0.0962, 0.25], ["Cu", "4c", 0, 0.2927, 0.25], ["B", "4c", 0, 0.4676, 0.25]], "relaxed_in": "r²SCAN", "starting_structure": "a calculated one from the Alexandria database"}, "ground_state": {"method": "r²SCAN", "program": "dft", "energy_above_hull_meV_per_atom": 22, "magnetic_order": "none"}, "notes_on_the_results": {"notes": ["The plasma frequency is 4.77 eV along c, 4.66 along a and 1.95 along b, with a root mean square of 4.01. On their own k-mesh, these sums have 0.23 states per eV and atom at the Fermi level.", "The resistivity times λ is 13.3 × 10⁻¹⁶ Ω m² along a, 14.2 along c and 68.2 along b, with a harmonic mean of 18.7."]}, "run_times": {"this_property": ["r²SCAN single point with band energies, 2 runs (6 atoms, 576 k-points): 17 s (bands at 194 k-points) and 20 s (bands at 320 k-points) on 4 vCPUs (AMD EPYC).", "r²SCAN single point with band energies (6 atoms, 576 k-points, bands at 450 k-points): 8 s on 16 vCPUs (AMD EPYC).", "BoltzTraP2, band interpolation and Boltzmann transport, 2 runs (6 atoms, 4 bands): 6 s (194 irreducible k-points) and 6 s (450 irreducible k-points) on 4 vCPUs (AMD EPYC).", "Together these used 5.4 vCPU-minutes."]}}